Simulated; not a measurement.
{"formula": "MgHfCu2", "space_group": "P4/mmm", "property": "plasma frequency and Fermi velocity", "method": {"name": "r²SCAN", "program": "The DFT code and BoltzTraP2 26.3.1", "known_error": "In our tests on 28 metals, its plasma frequencies missed the measured ones by 13% in the median and were mostly too high, most of all in the magnets Fe and FeSn, at 1.7 and 2.6 times the measured."}, "notes": ["BoltzTraP2 interpolated the bands from 288 irreducible k-points. The sums over the Fermi surface are at 300 K, without spin–orbit coupling. The plasma frequency is Drude's, unscreened. All electrons are taken to have one mean free path λ, which isn't calculated. Correlations that make electrons heavier are left out.", "These are the figures of the magnetic order that is given, and can change much with that order."], "caution": "The crystal's structure or ground state is in some doubt; see the notes after the results.", "structure": {"cell": {"a": 3.174, "c": 6.444}, "sites": [["Mg", "1a", 0, 0, 0], ["Hf", "1b", 0, 0, 0.5], ["Cu", "2h", 0.5, 0.5, 0.2568]], "relaxed_in": "r²SCAN", "starting_structure": "a calculated one from the Open Quantum Materials Database"}, "values": {"plasma_frequency_eV": 5.34, "rms_fermi_velocity_1e5_m_per_s": 6.23, "resistivity_times_mean_free_path_1e-16_ohm_m2": 11.4, "lowest_plasma_frequency_eV": 5.32, "highest_plasma_frequency_eV": 5.38, "resistivity_times_mean_free_path_along_best_axis_1e-16_ohm_m2": 11.3, "resistivity_times_mean_free_path_along_worst_axis_1e-16_ohm_m2": 11.6, "spin_polarisation_of_current_percent": -7}, "ground_state": {"method": "r²SCAN", "program": "dft", "energy_above_hull_meV_per_atom": 65, "magnetic_order": "ferromagnetic", "kind_of_order_is_decided_in_this_method": false}, "notes_on_the_results": {"notes": ["The plasma frequency is 5.32 eV in the ab plane and 5.38 along c, with a root mean square of 5.34.", "The resistivity times λ is 11.3 × 10⁻¹⁶ Ω m² in the ab plane and 11.6 along c, with a harmonic mean of 11.4.", "The mean plasma frequency is 3.65 eV for the majority spin and 3.90 eV for the minority spin, which add in squares. In these sums the two spins have 0.27 and 0.18 states per eV and atom, with root-mean-square velocities of 5.51 and 7.18 × 10⁵ m/s. With one relaxation time, the current's spin polarisation is 7%, in favour of the minority spin.", "The remaining notes are on the crystal's structure and ground state.", "Another structure of this formula, one built by analogy with a form of HfCu₂Zn, in space group Fm-3m, lies 57 meV per atom below the crystal.", "The magnetic order is undecided, since a rougher run with opposed spins, which are slight within the atomic spheres, ended near or below parallel spins and wasn't followed up. DFT often gives a metal weak moments that the real one lacks, so this one's may not be real."]}, "run_times": {"this_property": ["r²SCAN single point with band energies, 3 runs (4 atoms, 3,150 k-points, spin-polarised): from 10 s (bands at 320 k-points) to 16 s (bands at 126 k-points) on 16 vCPUs, summing to 41 s.", "BoltzTraP2, band interpolation and Boltzmann transport, 2 runs (4 atoms, 7 bands): 30 s (126 irreducible k-points) and 30 s (288 irreducible k-points) on 4 vCPUs (AMD EPYC).", "Together these used 15 vCPU-minutes."]}}